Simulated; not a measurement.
{"material": "amorphous Si₀.₇Al₀.₃O₁.₅₉N₀.₁₈ on 4H-SiC", "family": "amorphous insulators on GaN and silicon carbide", "design": {"channel": "4H-SiC", "host": "Si", "guest": "Al", "share": 0.3, "nitrogen": 0.1}, "what": "one periodic stack of amorphous Si₀.₇Al₀.₃O₁.₅₉N₀.₁₈ and 4H-SiC(0001), with two interfaces", "formula": "Al12C120H24N8O74Si148", "method": "Quenched from the melt with the learned potential PET-MAD, and partly relaxed in r²SCAN with the channel's inner planes held. The barriers use this stack's line-up, HSE06 edges for the channel, and dielectric-dependent PBE0 edges for the vibrating glass. The channel is two mirrored halves, whose backs are capped with hydrogen and face each other across a gap.", "check_against_measurements": {"summary": "Barriers for holes were compared with 18 photoemission values from three groups, mostly of simple oxides on GaN. A change of insulator within one group's values was 0.63 eV off, against 1.03 eV for predicting no change, but among the metal oxides alone it was hardly better than predicting no change. Barriers for electrons failed the same check (1.6 eV off, no better than no change), and oxynitrides, the interface's own dipole and the other properties are unchecked.", "properties": {"barrier for holes": {"bar": "missed, with an error in a change of 0.63 eV, where 0.5 was allowed and predicting no change gives 1.03", "least_change_taken_as_resolved": "0.65 eV"}}, "failed": {"barrier for electrons": "an error in a change of 1.63 eV, against a bar of 0.50 and 1.60 for predicting no change"}}, "known_limit": "Against 12 measured cases on GaN and SiC, ten of this method's conduction edges were within about 0.8 eV, as often high as low. MgO's was about 3 eV too low, and that of an oxide of Al and Ti 1.5 eV too high. So a change in the barrier for electrons between insulators was no better than predicting none.", "caveats": ["By our own rule, a cell is partly crystallised if its cations' strongest Bragg peak is over half a perfect crystal's. Glassy ones have 0.15 to 0.4 of it, and some lie between.", "The hybrid's gaps of these glasses can miss those of real films by about 2 eV either way. Silica's is 9.9 eV against a measured 8.9 (Afanas'ev and Stesmans, 2000), and MgO's barriers on GaN are 2.3 eV for holes and 0.1 for electrons, against a measured 1.2 and 2.8 (Supardan and colleagues, 2019)."], "against_photoemission": "This very pair wasn't compared. In the check's SiO₂ on 4H-SiC, the insulator's conduction edge over the channel's valence edge is 0.13 eV above one group's measured value, and the barrier for holes is 0.88 eV above one group's measured value. Nitrogen moves the valence edge, and this design may miss by another amount.", "quench_ps": 13.8, "partly_crystallised": false, "strongest_bragg_peak_of_the_cations": 0.202, "barriers_ev": {"electrons": 1.648, "holes": 3.299}, "r2scan_gap_at_one_k_point_ev": 2.81, "largest_force_left_ev_angstrom": 0.058, "structure_from_learned_potential": {"lattice_angstrom": [[9.228, 5.328, 0.0], [-9.228, 5.328, 0.0], [0.0, 0.0, 46.612]], "sites_fractional": [["Si", 0.001, 0.5096, 0.5883], ["Si", 0.167, 0.8392, 0.5895], ["Si", 0.9968, 0.0082, 0.5882], ["Si", 0.1653, 0.3412, 0.5887], ["Si", 0.3347, 0.6742, 0.5883], ["Si", 0.3293, 0.1655, 0.5891], ["Si", 0.4983, 0.4996, 0.5888], ["Si", 0.6622, 0.837, 0.5862], ["Si", 0.4986, 0.0015, 0.586], ["Si", 0.6678, 0.34, 0.5874], ["Si", 0.8313, 0.6796, 0.589], ["Si", 0.8326, 0.177, 0.5884], ["C", 0.1681, 0.6731, 0.5749], ["C", 0.3318, 0.003, 0.5744], ["C", 0.1666, 0.1735, 0.5753], ["C", 0.3341, 0.5055, 0.5756], ["C", 0.4978, 0.8357, 0.5726], ["C", 0.4973, 0.3335, 0.5753], ["C", 0.6631, 0.6686, 0.5744], ["C", 0.8302, 0.0069, 0.5746], ["C", 0.6655, 0.1719, 0.5742], ["C", 0.8333, 0.51, 0.5753], ["C", 0.9999, 0.8404, 0.5752], ["C", 0.9997, 0.3405, 0.5747], ["Si", 0.1671, 0.668, 0.5343], ["Si", 0.3326, 0.0003, 0.534], ["Si", 0.1667, 0.1679, 0.5344], ["Si", 0.3335, 0.5011, 0.5344], ["Si", 0.4993, 0.8332, 0.5331], ["Si", 0.4992, 0.3328, 0.5343], ["Si", 0.666, 0.6664, 0.5339], ["Si", 0.8329, 0.0016, 0.534], ["Si", 0.6667, 0.1675, 0.5338], ["Si", 0.8336, 0.5024, 0.5343], ["Si", 1.0, 0.8342, 0.5345], ["Si", 0.0, 0.3344, 0.5341], ["C", 0.1667, 0.5, 0.5205], ["C", 0.3333, 0.8333, 0.5205], ["C", 0.1667, 1.0, 0.5205], ["C", 0.3333, 0.3333, 0.5205], ["C", 0.5, 0.6667, 0.5205], ["C", 0.5, 0.1667, 0.5205], ["C", 0.6667, 0.5, 0.5205], ["C", 0.8333, 0.8333, 0.5205], ["C", 0.6667, 1.0, 0.5205], ["C", 0.8333, 0.3333, 0.5205], ["C", 0.0, 0.6667, 0.5205], ["C", 0.0, 0.1667, 0.5205], ["Si", 0.1667, 0.5, 0.4799], ["Si", 0.3333, 0.8333, 0.4799], ["Si", 0.1667, 1.0, 0.4799], ["Si", 0.3333, 0.3333, 0.4799], ["Si", 0.5, 0.6667, 0.4799], ["Si", 0.5, 0.1667, 0.4799], ["Si", 0.6667, 0.5, 0.4799], ["Si", 0.8333, 0.8333, 0.4799], ["Si", 0.6667, 1.0, 0.4799], ["Si", 0.8333, 0.3333, 0.4799], ["Si", 0.0, 0.6667, 0.4799], ["Si", 0.0, 0.1667, 0.4799], ["C", 0.1667, 0.6667, 0.4664], ["C", 0.3333, 0.0, 0.4664], ["C", 0.1667, 0.1667, 0.4664], ["C", 0.3333, 0.5, 0.4664], ["C", 0.5, 0.8333, 0.4664], ["C", 0.5, 0.3333, 0.4664], ["C", 0.6667, 0.6667, 0.4664], ["C", 0.8333, 0.0, 0.4664], ["C", 0.6667, 0.1667, 0.4664], ["C", 0.8333, 0.5, 0.4664], ["C", 0.0, 0.8333, 0.4664], ["C", 0.0, 0.3333, 0.4664], ["Si", 0.1667, 0.6667, 0.4259], ["Si", 0.3333, 0.0, 0.4259], ["Si", 0.1667, 0.1667, 0.4259], ["Si", 0.3333, 0.5, 0.4259], ["Si", 0.5, 0.8333, 0.4259], ["Si", 0.5, 0.3333, 0.4259], ["Si", 0.6667, 0.6667, 0.4259], ["Si", 0.8333, 0.0, 0.4259], ["Si", 0.6667, 0.1667, 0.4259], ["Si", 0.8333, 0.5, 0.4259], ["Si", 0.0, 0.8333, 0.4259], ["Si", 0.0, 0.3333, 0.4259], ["C", 1.0, 0.5, 0.4125], ["C", 0.1667, 0.8333, 0.4125], ["C", 0.0, 0.0, 0.4125], ["C", 0.1667, 0.3333, 0.4125], ["C", 0.3333, 0.6667, 0.4125], ["C", 0.3333, 0.1667, 0.4125], ["C", 0.5, 0.5, 0.4125], ["C", 0.6667, 0.8333, 0.4125], ["C", 0.5, 1.0, 0.4125], ["C", 0.6667, 0.3333, 0.4125], ["C", 0.8333, 0.6667, 0.4125], ["C", 0.8333, 0.1667, 0.4125], ["Si", 1.0, 0.5, 0.3719], ["Si", 0.1667, 0.8333, 0.3719], ["Si", 0.0, 0.0, 0.3719], ["Si", 0.1667, 0.3333, 0.3719], ["Si", 0.3333, 0.6667, 0.3719], ["Si", 0.3333, 0.1667, 0.3719], ["Si", 0.5, 0.5, 0.3719], ["Si", 0.6667, 0.8333, 0.3719], ["Si", 0.5, 1.0, 0.3719], ["Si", 0.6667, 0.3333, 0.3719], ["Si", 0.8333, 0.6667, 0.3719], ["Si", 0.8333, 0.1667, 0.3719], ["C", 0.1667, 0.6667, 0.3583], ["C", 0.3333, 0.0, 0.3583], ["C", 0.1667, 0.1667, 0.3583], ["C", 0.3333, 0.5, 0.3583], ["C", 0.5, 0.8333, 0.3583], ["C", 0.5, 0.3333, 0.3583], ["C", 0.6667, 0.6667, 0.3583], ["C", 0.8333, 0.0, 0.3583], ["C", 0.6667, 0.1667, 0.3583], ["C", 0.8333, 0.5, 0.3583], ["C", 0.0, 0.8333, 0.3583], ["C", 0.0, 0.3333, 0.3583], ["H", 0.1667, 0.6667, 0.3354], ["H", 0.3333, 0.0, 0.3354], ["H", 0.1667, 0.1667, 0.3354], ["H", 0.3333, 0.5, 0.3354], ["H", 0.5, 0.8333, 0.3354], ["H", 0.5, 0.3333, 0.3354], ["H", 0.6667, 0.6667, 0.3354], ["H", 0.8333, 0.0, 0.3354], ["H", 0.6667, 0.1667, 0.3354], ["H", 0.8333, 0.5, 0.3354], ["H", 0.0, 0.8333, 0.3354], ["H", 0.0, 0.3333, 0.3354], ["Si", 0.0054, 0.5051, 0.9998], ["Si", 0.1688, 0.8359, 0.999], ["Si", 0.0027, 0.0019, 0.9993], ["Si", 0.1772, 0.3439, 0.9978], ["Si", 0.3416, 0.6689, 0.0025], ["Si", 0.3318, 0.165, 0.9993], ["Si", 0.5027, 0.4971, 0.0016], ["Si", 0.6723, 0.8351, 0.0019], ["Si", 0.4991, 0.9977, 0.0014], ["Si", 0.6618, 0.3296, 0.001], ["Si", 0.835, 0.6576, 0.9984], ["Si", 0.8343, 0.1699, 0.9977], ["C", 0.1731, 0.6702, 0.0129], ["C", 0.334, 0.0003, 0.0137], ["C", 0.1685, 0.1716, 0.0125], ["C", 0.3382, 0.5027, 0.0146], ["C", 0.5042, 0.8344, 0.0153], ["C", 0.4983, 0.3303, 0.015], ["C", 0.6718, 0.6661, 0.0128], ["C", 0.8372, 0.0047, 0.0128], ["C", 0.6674, 0.1654, 0.0131], ["C", 0.8343, 0.495, 0.0137], ["C", 0.9988, 0.8304, 0.0126], ["C", 0.0049, 0.3359, 0.0111], ["Si", 0.1677, 0.6676, 0.0539], ["Si", 0.3331, 0.0003, 0.054], ["Si", 0.1672, 0.1681, 0.0533], ["Si", 0.3337, 0.4998, 0.0546], ["Si", 0.5003, 0.8333, 0.055], ["Si", 0.4992, 0.3323, 0.0546], ["Si", 0.6683, 0.6666, 0.0539], ["Si", 0.8345, 0.0015, 0.0537], ["Si", 0.667, 0.1666, 0.0539], ["Si", 0.8334, 0.4992, 0.054], ["Si", 0.9995, 0.8326, 0.0533], ["Si", 0.0008, 0.3333, 0.053], ["C", 0.1667, 0.5, 0.0674], ["C", 0.3333, 0.8333, 0.0674], ["C", 0.1667, 1.0, 0.0674], ["C", 0.3333, 0.3333, 0.0674], ["C", 0.5, 0.6667, 0.0674], ["C", 0.5, 0.1667, 0.0674], ["C", 0.6667, 0.5, 0.0674], ["C", 0.8333, 0.8333, 0.0674], ["C", 0.6667, 1.0, 0.0674], ["C", 0.8333, 0.3333, 0.0674], ["C", 0.0, 0.6667, 0.0674], ["C", 0.0, 0.1667, 0.0674], ["Si", 0.1667, 0.5, 0.108], ["Si", 0.3333, 0.8333, 0.108], ["Si", 0.1667, 1.0, 0.108], ["Si", 0.3333, 0.3333, 0.108], ["Si", 0.5, 0.6667, 0.108], ["Si", 0.5, 0.1667, 0.108], ["Si", 0.6667, 0.5, 0.108], ["Si", 0.8333, 0.8333, 0.108], ["Si", 0.6667, 1.0, 0.108], ["Si", 0.8333, 0.3333, 0.108], ["Si", 0.0, 0.6667, 0.108], ["Si", 0.0, 0.1667, 0.108], ["C", 0.1667, 0.6667, 0.1216], ["C", 0.3333, 0.0, 0.1216], ["C", 0.1667, 0.1667, 0.1216], ["C", 0.3333, 0.5, 0.1216], ["C", 0.5, 0.8333, 0.1216], ["C", 0.5, 0.3333, 0.1216], ["C", 0.6667, 0.6667, 0.1216], ["C", 0.8333, 0.0, 0.1216], ["C", 0.6667, 0.1667, 0.1216], ["C", 0.8333, 0.5, 0.1216], ["C", 0.0, 0.8333, 0.1216], ["C", 0.0, 0.3333, 0.1216], ["Si", 0.1667, 0.6667, 0.1621], ["Si", 0.3333, 0.0, 0.1621], ["Si", 0.1667, 0.1667, 0.1621], ["Si", 0.3333, 0.5, 0.1621], ["Si", 0.5, 0.8333, 0.1621], ["Si", 0.5, 0.3333, 0.1621], ["Si", 0.6667, 0.6667, 0.1621], ["Si", 0.8333, 0.0, 0.1621], ["Si", 0.6667, 0.1667, 0.1621], ["Si", 0.8333, 0.5, 0.1621], ["Si", 0.0, 0.8333, 0.1621], ["Si", 0.0, 0.3333, 0.1621], ["C", 1.0, 0.5, 0.1754], ["C", 0.1667, 0.8333, 0.1754], ["C", 0.0, 0.0, 0.1754], ["C", 0.1667, 0.3333, 0.1754], ["C", 0.3333, 0.6667, 0.1754], ["C", 0.3333, 0.1667, 0.1754], ["C", 0.5, 0.5, 0.1754], ["C", 0.6667, 0.8333, 0.1754], ["C", 0.5, 1.0, 0.1754], ["C", 0.6667, 0.3333, 0.1754], ["C", 0.8333, 0.6667, 0.1754], ["C", 0.8333, 0.1667, 0.1754], ["Si", 1.0, 0.5, 0.2161], ["Si", 0.1667, 0.8333, 0.2161], ["Si", 0.0, 0.0, 0.2161], ["Si", 0.1667, 0.3333, 0.2161], ["Si", 0.3333, 0.6667, 0.2161], ["Si", 0.3333, 0.1667, 0.2161], ["Si", 0.5, 0.5, 0.2161], ["Si", 0.6667, 0.8333, 0.2161], ["Si", 0.5, 1.0, 0.2161], ["Si", 0.6667, 0.3333, 0.2161], ["Si", 0.8333, 0.6667, 0.2161], ["Si", 0.8333, 0.1667, 0.2161], ["C", 0.1667, 0.6667, 0.2296], ["C", 0.3333, 0.0, 0.2296], ["C", 0.1667, 0.1667, 0.2296], ["C", 0.3333, 0.5, 0.2296], ["C", 0.5, 0.8333, 0.2296], ["C", 0.5, 0.3333, 0.2296], ["C", 0.6667, 0.6667, 0.2296], ["C", 0.8333, 0.0, 0.2296], ["C", 0.6667, 0.1667, 0.2296], ["C", 0.8333, 0.5, 0.2296], ["C", 0.0, 0.8333, 0.2296], ["C", 0.0, 0.3333, 0.2296], ["H", 0.1667, 0.6667, 0.2526], ["H", 0.3333, 0.0, 0.2526], ["H", 0.1667, 0.1667, 0.2526], ["H", 0.3333, 0.5, 0.2526], ["H", 0.5, 0.8333, 0.2526], ["H", 0.5, 0.3333, 0.2526], ["H", 0.6667, 0.6667, 0.2526], ["H", 0.8333, 0.0, 0.2526], ["H", 0.6667, 0.1667, 0.2526], ["H", 0.8333, 0.5, 0.2526], ["H", 0.0, 0.8333, 0.2526], ["H", 0.0, 0.3333, 0.2526], ["N", 0.1699, 0.8436, 0.6263], ["Si", 0.7316, 0.7676, 0.6438], ["O", 0.4281, 0.1078, 0.8266], ["O", 0.9151, 0.0468, 0.8788], ["O", 0.1622, 0.5902, 0.7782], ["O", 0.749, 0.9436, 0.8158], ["O", 0.0149, 0.5453, 0.7157], ["O", 0.1252, 0.004, 0.6682], ["O", 0.5355, 0.3775, 0.6776], ["O", 0.3879, 0.0983, 0.8903], ["O", 0.6315, 0.1435, 0.6608], ["O", 0.7594, 0.7425, 0.9034], ["O", 0.23, 0.7437, 0.6842], ["Si", 0.4867, 0.3194, 0.952], ["O", 0.9718, 0.2144, 0.8055], ["Si", 0.5725, 0.9763, 0.7865], ["O", 0.9284, 0.631, 0.7798], ["O", 0.4997, 0.9787, 0.6206], ["Si", 0.5883, 0.3843, 0.7109], ["O", 0.0051, 0.5253, 0.6229], ["O", 0.0115, 0.2511, 0.9215], ["Si", 0.8585, 0.239, 0.9296], ["O", 0.9548, 0.6573, 0.9165], ["O", 0.6838, 0.3468, 0.6225], ["Si", 0.7591, 0.281, 0.6431], ["Si", 0.3195, 0.9776, 0.7488], ["Si", 0.4955, 0.4796, 0.6585], ["O", 0.4274, 0.5689, 0.9166], ["O", 0.8189, 0.7096, 0.6243], ["O", 0.9583, 0.7455, 0.8657], ["O", 0.8087, 0.9159, 0.6674], ["Al", 0.3474, 0.9387, 0.8146], ["Al", 0.0271, 0.2068, 0.7715], ["O", 0.3925, 0.9488, 0.721], ["Al", 0.593, 0.817, 0.8343], ["O", 0.8205, 0.8037, 0.7618], ["O", 0.7742, 0.1467, 0.85], ["Si", 0.7015, 0.2078, 0.692], ["O", 0.9033, 0.0697, 0.7511], ["Al", 0.0015, 0.053, 0.6583], ["N", 0.3316, 0.1643, 0.9619], ["Si", 0.0375, 0.8302, 0.8366], ["O", 0.8216, 0.1771, 0.9629], ["Al", 0.207, 0.0272, 0.8825], ["O", 0.698, 0.1366, 0.7955], ["O", 0.7427, 0.0883, 0.7035], ["Si", 0.1011, 0.6981, 0.7799], ["Si", 0.3714, 0.518, 0.9487], ["O", 0.6738, 0.5878, 0.796], ["Si", 0.8851, 0.5262, 0.6934], ["N", 0.4139, 0.3593, 0.799], ["Si", 0.9046, 0.5449, 0.9429], ["O", 0.1689, 0.8499, 0.9645], ["O", 0.6597, 0.8411, 0.967], ["Si", 0.418, 0.2639, 0.8903], ["O", 0.3351, 0.4365, 0.6685], ["O", 0.5349, 0.8432, 0.9199], ["O", 0.1604, 0.986, 0.8468], ["O", 0.4839, 0.3905, 0.7344], ["Al", 0.1576, 0.9917, 0.9479], ["O", 0.0172, 0.533, 0.9653], ["O", 0.4231, 0.9785, 0.7764], ["O", 0.9821, 0.0168, 0.6221], ["Si", 0.6863, 0.9265, 0.6904], ["Si", 0.5011, 0.8434, 0.6366], ["O", 0.1699, 0.8301, 0.757], ["Al", 0.2713, 0.5343, 0.7593], ["O", 0.2374, 0.2141, 0.891], ["O", 0.3809, 0.6755, 0.9652], ["N", 0.8309, 0.3651, 0.676], ["O", 0.353, 0.6977, 0.6243], ["O", 0.1987, 0.3338, 0.7599], ["Si", 0.7655, 0.9078, 0.7489], ["O", 0.6214, 0.9007, 0.7634], ["O", 0.9221, 0.817, 0.8134], ["Si", 0.8317, 0.7079, 0.7869], ["O", 0.5101, 0.3489, 0.918], ["Si", 0.168, 0.5848, 0.7008], ["O", 0.1663, 0.3581, 0.6234], ["O", 0.7416, 0.1204, 0.9065], ["O", 0.1556, 0.7927, 0.814], ["O", 0.7029, 0.8432, 0.7175], ["Si", 0.3819, 0.8982, 0.6876], ["Al", 0.4454, 0.2728, 0.8279], ["Si", 0.9241, 0.7742, 0.9], ["O", 0.8433, 0.3849, 0.9276], ["O", 0.2128, 0.3965, 0.963], ["O", 0.8345, 0.2081, 0.6233], ["O", 0.0165, 0.0064, 0.9649], ["Al", 0.5901, 0.7331, 0.9027], ["O", 0.6069, 0.2392, 0.7151], ["Al", 0.0833, 0.6735, 0.6464], ["O", 0.4847, 0.3521, 0.8613], ["Si", 0.5226, 0.8461, 0.9529], ["O", 0.2759, 0.5815, 0.7236], ["O", 0.3149, 0.1422, 0.6242], ["Si", 0.5034, 0.5446, 0.8006], ["Si", 0.8099, 0.1176, 0.8177], ["O", 0.6302, 0.3221, 0.9663], ["O", 0.4377, 0.5984, 0.7753], ["O", 0.7548, 0.52, 0.7128], ["Si", 0.1692, 0.3732, 0.658], ["O", 0.1349, 0.4965, 0.6705], ["N", 0.6415, 0.8267, 0.623], ["Si", 0.766, 0.0485, 0.8778], ["O", 0.4928, 0.9679, 0.9665], ["O", 0.2992, 0.114, 0.7534], ["Al", 0.0517, 0.1323, 0.9041], ["O", 0.3623, 0.0081, 0.6678], ["O", 0.4995, 0.48, 0.6236], ["Al", 0.3585, 0.2987, 0.7614], ["O", 0.8291, 0.618, 0.9639], ["N", 0.4893, 0.4758, 0.9651], ["O", 0.0518, 0.2217, 0.6714], ["N", 0.0675, 0.9497, 0.9105], ["O", 0.6339, 0.871, 0.8709], ["O", 0.9532, 0.6553, 0.6709], ["N", 0.5175, 0.8641, 0.6742], ["Si", 0.2391, 0.0006, 0.6461], ["O", 0.5124, 0.6336, 0.83], ["O", 0.4801, 0.8786, 0.816], ["O", 0.6221, 0.6461, 0.6663]]}, "structure_after_r2scan": {"lattice_angstrom": [[9.228, 5.328, 0.0], [-9.228, 5.328, 0.0], [0.0, 0.0, 46.612]], "sites_fractional": [["Si", 0.0009, 0.5063, 0.5885], ["Si", 0.1662, 0.8353, 0.5892], ["Si", 0.9963, 0.0041, 0.5879], ["Si", 0.1648, 0.3369, 0.5887], ["Si", 0.3336, 0.6697, 0.5879], ["Si", 0.3293, 0.1615, 0.589], ["Si", 0.4975, 0.4951, 0.5885], ["Si", 0.662, 0.8329, 0.5859], ["Si", 0.4983, 0.9973, 0.5859], ["Si", 0.6675, 0.3358, 0.5875], ["Si", 0.8303, 0.6748, 0.5885], ["Si", 0.8327, 0.1735, 0.588], ["C", 0.1674, 0.6695, 0.5748], ["C", 0.3319, 0.9996, 0.5743], ["C", 0.1665, 0.1699, 0.5754], ["C", 0.3334, 0.5015, 0.5756], ["C", 0.4976, 0.8322, 0.5725], ["C", 0.4972, 0.3298, 0.5753], ["C", 0.6624, 0.6647, 0.5742], ["C", 0.83, 0.0035, 0.5745], ["C", 0.6649, 0.1681, 0.5742], ["C", 0.8328, 0.5061, 0.5754], ["C", 0.9992, 0.8368, 0.5751], ["C", 0.9999, 0.3377, 0.5747], ["Si", 0.167, 0.6673, 0.5342], ["Si", 0.3327, 0.9997, 0.534], ["Si", 0.1668, 0.1673, 0.5345], ["Si", 0.3335, 0.5004, 0.5344], ["Si", 0.4993, 0.8326, 0.533], ["Si", 0.4992, 0.332, 0.5343], ["Si", 0.6658, 0.6657, 0.5338], ["Si", 0.8327, 0.001, 0.534], ["Si", 0.6663, 0.1667, 0.5338], ["Si", 0.8335, 0.5017, 0.5344], ["Si", 0.9999, 0.8336, 0.5344], ["Si", 0.0001, 0.3341, 0.5342], ["C", 0.1667, 0.5, 0.5205], ["C", 0.3333, 0.8333, 0.5205], ["C", 0.1667, 1.0, 0.5205], ["C", 0.3333, 0.3333, 0.5205], ["C", 0.5, 0.6667, 0.5205], ["C", 0.5, 0.1667, 0.5205], ["C", 0.6667, 0.5, 0.5205], ["C", 0.8333, 0.8333, 0.5205], ["C", 0.6667, 1.0, 0.5205], ["C", 0.8333, 0.3333, 0.5205], ["C", 0.0, 0.6667, 0.5205], ["C", 0.0, 0.1667, 0.5205], ["Si", 0.1667, 0.5, 0.4799], ["Si", 0.3333, 0.8333, 0.4799], ["Si", 0.1667, 1.0, 0.4799], ["Si", 0.3333, 0.3333, 0.4799], ["Si", 0.5, 0.6667, 0.4799], ["Si", 0.5, 0.1667, 0.4799], ["Si", 0.6667, 0.5, 0.4799], ["Si", 0.8333, 0.8333, 0.4799], ["Si", 0.6667, 1.0, 0.4799], ["Si", 0.8333, 0.3333, 0.4799], ["Si", 0.0, 0.6667, 0.4799], ["Si", 0.0, 0.1667, 0.4799], ["C", 0.1667, 0.6667, 0.4664], ["C", 0.3333, 0.0, 0.4664], ["C", 0.1667, 0.1667, 0.4664], ["C", 0.3333, 0.5, 0.4664], ["C", 0.5, 0.8333, 0.4664], ["C", 0.5, 0.3333, 0.4664], ["C", 0.6667, 0.6667, 0.4664], ["C", 0.8333, 0.0, 0.4664], ["C", 0.6667, 0.1667, 0.4664], ["C", 0.8333, 0.5, 0.4664], ["C", 0.0, 0.8333, 0.4664], ["C", 0.0, 0.3333, 0.4664], ["Si", 0.1667, 0.6667, 0.4259], ["Si", 0.3333, 0.0, 0.4259], ["Si", 0.1667, 0.1667, 0.4259], ["Si", 0.3333, 0.5, 0.4259], ["Si", 0.5, 0.8333, 0.4259], ["Si", 0.5, 0.3333, 0.4259], ["Si", 0.6667, 0.6667, 0.4259], ["Si", 0.8333, 0.0, 0.4259], ["Si", 0.6667, 0.1667, 0.4259], ["Si", 0.8333, 0.5, 0.4259], ["Si", 0.0, 0.8333, 0.4259], ["Si", 0.0, 0.3333, 0.4259], ["C", 1.0, 0.5, 0.4125], ["C", 0.1667, 0.8333, 0.4125], ["C", 0.0, 0.0, 0.4125], ["C", 0.1667, 0.3333, 0.4125], ["C", 0.3333, 0.6667, 0.4125], ["C", 0.3333, 0.1667, 0.4125], ["C", 0.5, 0.5, 0.4125], ["C", 0.6667, 0.8333, 0.4125], ["C", 0.5, 1.0, 0.4125], ["C", 0.6667, 0.3333, 0.4125], ["C", 0.8333, 0.6667, 0.4125], ["C", 0.8333, 0.1667, 0.4125], ["Si", 1.0, 0.5, 0.3719], ["Si", 0.1667, 0.8333, 0.3719], ["Si", 0.0, 0.0, 0.3719], ["Si", 0.1667, 0.3333, 0.3719], ["Si", 0.3333, 0.6667, 0.3719], ["Si", 0.3333, 0.1667, 0.3719], ["Si", 0.5, 0.5, 0.3719], ["Si", 0.6667, 0.8333, 0.3719], ["Si", 0.5, 1.0, 0.3719], ["Si", 0.6667, 0.3333, 0.3719], ["Si", 0.8333, 0.6667, 0.3719], ["Si", 0.8333, 0.1667, 0.3719], ["C", 0.1667, 0.6667, 0.3583], ["C", 0.3333, 0.0, 0.3583], ["C", 0.1667, 0.1667, 0.3583], ["C", 0.3333, 0.5, 0.3583], ["C", 0.5, 0.8333, 0.3583], ["C", 0.5, 0.3333, 0.3583], ["C", 0.6667, 0.6667, 0.3583], ["C", 0.8333, 0.0, 0.3583], ["C", 0.6667, 0.1667, 0.3583], ["C", 0.8333, 0.5, 0.3583], ["C", 0.0, 0.8333, 0.3583], ["C", 0.0, 0.3333, 0.3583], ["H", 0.1667, 0.6667, 0.3354], ["H", 0.3333, 0.0, 0.3354], ["H", 0.1667, 0.1667, 0.3354], ["H", 0.3333, 0.5, 0.3354], ["H", 0.5, 0.8333, 0.3354], ["H", 0.5, 0.3333, 0.3354], ["H", 0.6667, 0.6667, 0.3354], ["H", 0.8333, 0.0, 0.3354], ["H", 0.6667, 0.1667, 0.3354], ["H", 0.8333, 0.5, 0.3354], ["H", 0.0, 0.8333, 0.3354], ["H", 0.0, 0.3333, 0.3354], ["Si", 0.0034, 0.5022, 1.0], ["Si", 0.1672, 0.8333, 0.9991], ["Si", 0.0011, 0.9996, 0.9992], ["Si", 0.1745, 0.341, 0.998], ["Si", 0.3394, 0.6663, 0.0026], ["Si", 0.33, 0.1622, 0.9992], ["Si", 0.5013, 0.4949, 0.0013], ["Si", 0.671, 0.8332, 0.0017], ["Si", 0.4979, 0.9953, 0.0012], ["Si", 0.6603, 0.3276, 0.0008], ["Si", 0.8338, 0.6557, 0.9983], ["Si", 0.8327, 0.1672, 0.9979], ["C", 0.1713, 0.6678, 0.0128], ["C", 0.333, 0.9981, 0.0136], ["C", 0.1672, 0.1694, 0.0125], ["C", 0.3368, 0.5005, 0.0145], ["C", 0.5028, 0.8322, 0.0151], ["C", 0.4972, 0.3285, 0.0148], ["C", 0.6704, 0.6642, 0.0125], ["C", 0.8359, 0.0024, 0.0127], ["C", 0.6661, 0.1636, 0.0128], ["C", 0.8326, 0.4931, 0.0137], ["C", 0.9976, 0.8285, 0.0126], ["C", 0.0029, 0.3335, 0.0112], ["Si", 0.1676, 0.6673, 0.0539], ["Si", 0.3331, 1.0, 0.0539], ["Si", 0.1669, 0.1678, 0.0533], ["Si", 0.3336, 0.4995, 0.0546], ["Si", 0.5002, 0.8331, 0.0549], ["Si", 0.4988, 0.3319, 0.0545], ["Si", 0.668, 0.6662, 0.0537], ["Si", 0.8343, 0.001, 0.0536], ["Si", 0.6666, 0.1662, 0.0538], ["Si", 0.833, 0.4986, 0.054], ["Si", 0.999, 0.832, 0.0533], ["Si", 0.0004, 0.3327, 0.0531], ["C", 0.1667, 0.5, 0.0674], ["C", 0.3333, 0.8333, 0.0674], ["C", 0.1667, 1.0, 0.0674], ["C", 0.3333, 0.3333, 0.0674], ["C", 0.5, 0.6667, 0.0674], ["C", 0.5, 0.1667, 0.0674], ["C", 0.6667, 0.5, 0.0674], ["C", 0.8333, 0.8333, 0.0674], ["C", 0.6667, 1.0, 0.0674], ["C", 0.8333, 0.3333, 0.0674], ["C", 0.0, 0.6667, 0.0674], ["C", 0.0, 0.1667, 0.0674], ["Si", 0.1667, 0.5, 0.108], ["Si", 0.3333, 0.8333, 0.108], ["Si", 0.1667, 1.0, 0.108], ["Si", 0.3333, 0.3333, 0.108], ["Si", 0.5, 0.6667, 0.108], ["Si", 0.5, 0.1667, 0.108], ["Si", 0.6667, 0.5, 0.108], ["Si", 0.8333, 0.8333, 0.108], ["Si", 0.6667, 1.0, 0.108], ["Si", 0.8333, 0.3333, 0.108], ["Si", 0.0, 0.6667, 0.108], ["Si", 0.0, 0.1667, 0.108], ["C", 0.1667, 0.6667, 0.1216], ["C", 0.3333, 0.0, 0.1216], ["C", 0.1667, 0.1667, 0.1216], ["C", 0.3333, 0.5, 0.1216], ["C", 0.5, 0.8333, 0.1216], ["C", 0.5, 0.3333, 0.1216], ["C", 0.6667, 0.6667, 0.1216], ["C", 0.8333, 0.0, 0.1216], ["C", 0.6667, 0.1667, 0.1216], ["C", 0.8333, 0.5, 0.1216], ["C", 0.0, 0.8333, 0.1216], ["C", 0.0, 0.3333, 0.1216], ["Si", 0.1667, 0.6667, 0.1621], ["Si", 0.3333, 0.0, 0.1621], ["Si", 0.1667, 0.1667, 0.1621], ["Si", 0.3333, 0.5, 0.1621], ["Si", 0.5, 0.8333, 0.1621], ["Si", 0.5, 0.3333, 0.1621], ["Si", 0.6667, 0.6667, 0.1621], ["Si", 0.8333, 0.0, 0.1621], ["Si", 0.6667, 0.1667, 0.1621], ["Si", 0.8333, 0.5, 0.1621], ["Si", 0.0, 0.8333, 0.1621], ["Si", 0.0, 0.3333, 0.1621], ["C", 1.0, 0.5, 0.1754], ["C", 0.1667, 0.8333, 0.1754], ["C", 0.0, 0.0, 0.1754], ["C", 0.1667, 0.3333, 0.1754], ["C", 0.3333, 0.6667, 0.1754], ["C", 0.3333, 0.1667, 0.1754], ["C", 0.5, 0.5, 0.1754], ["C", 0.6667, 0.8333, 0.1754], ["C", 0.5, 1.0, 0.1754], ["C", 0.6667, 0.3333, 0.1754], ["C", 0.8333, 0.6667, 0.1754], ["C", 0.8333, 0.1667, 0.1754], ["Si", 1.0, 0.5, 0.2161], ["Si", 0.1667, 0.8333, 0.2161], ["Si", 0.0, 0.0, 0.2161], ["Si", 0.1667, 0.3333, 0.2161], ["Si", 0.3333, 0.6667, 0.2161], ["Si", 0.3333, 0.1667, 0.2161], ["Si", 0.5, 0.5, 0.2161], ["Si", 0.6667, 0.8333, 0.2161], ["Si", 0.5, 1.0, 0.2161], ["Si", 0.6667, 0.3333, 0.2161], ["Si", 0.8333, 0.6667, 0.2161], ["Si", 0.8333, 0.1667, 0.2161], ["C", 0.1667, 0.6667, 0.2296], ["C", 0.3333, 0.0, 0.2296], ["C", 0.1667, 0.1667, 0.2296], ["C", 0.3333, 0.5, 0.2296], ["C", 0.5, 0.8333, 0.2296], ["C", 0.5, 0.3333, 0.2296], ["C", 0.6667, 0.6667, 0.2296], ["C", 0.8333, 0.0, 0.2296], ["C", 0.6667, 0.1667, 0.2296], ["C", 0.8333, 0.5, 0.2296], ["C", 0.0, 0.8333, 0.2296], ["C", 0.0, 0.3333, 0.2296], ["H", 0.1667, 0.6667, 0.2526], ["H", 0.3333, 0.0, 0.2526], ["H", 0.1667, 0.1667, 0.2526], ["H", 0.3333, 0.5, 0.2526], ["H", 0.5, 0.8333, 0.2526], ["H", 0.5, 0.3333, 0.2526], ["H", 0.6667, 0.6667, 0.2526], ["H", 0.8333, 0.0, 0.2526], ["H", 0.6667, 0.1667, 0.2526], ["H", 0.8333, 0.5, 0.2526], ["H", 0.0, 0.8333, 0.2526], ["H", 0.0, 0.3333, 0.2526], ["N", 0.1695, 0.8383, 0.626], ["Si", 0.7272, 0.7558, 0.6435], ["O", 0.4193, 0.081, 0.8261], ["O", 0.9101, 0.0343, 0.8785], ["O", 0.1589, 0.571, 0.7789], ["O", 0.7443, 0.9208, 0.8163], ["O", 0.0128, 0.5359, 0.7156], ["O", 0.1248, 0.9936, 0.668], ["O", 0.5366, 0.3659, 0.6769], ["O", 0.3787, 0.0809, 0.8905], ["O", 0.6321, 0.1309, 0.6604], ["O", 0.7536, 0.7303, 0.9037], ["O", 0.2246, 0.7279, 0.6826], ["Si", 0.4834, 0.3149, 0.9518], ["O", 0.9658, 0.1917, 0.8051], ["Si", 0.5673, 0.9479, 0.7864], ["O", 0.9225, 0.6072, 0.7801], ["O", 0.4983, 0.9706, 0.6205], ["Si", 0.5841, 0.3674, 0.7105], ["O", 0.0063, 0.5225, 0.6232], ["O", 0.0075, 0.2409, 0.9208], ["Si", 0.8556, 0.23, 0.9295], ["O", 0.9502, 0.6457, 0.9163], ["O", 0.6831, 0.3391, 0.6227], ["Si", 0.7576, 0.2715, 0.643], ["Si", 0.3142, 0.9543, 0.7492], ["Si", 0.4939, 0.4669, 0.6581], ["O", 0.4207, 0.5611, 0.9164], ["O", 0.8172, 0.7016, 0.624], ["O", 0.9539, 0.7347, 0.866], ["O", 0.8057, 0.9029, 0.6672], ["Al", 0.3438, 0.912, 0.8145], ["Al", 0.0221, 0.1845, 0.7711], ["O", 0.3851, 0.9256, 0.721], ["Al", 0.5896, 0.7938, 0.8349], ["O", 0.8153, 0.7773, 0.7607], ["O", 0.7664, 0.1279, 0.8493], ["Si", 0.7005, 0.1945, 0.6916], ["O", 0.8991, 0.0454, 0.7511], ["Al", 0.9984, 0.0386, 0.6581], ["N", 0.3288, 0.1601, 0.9616], ["Si", 0.0324, 0.8165, 0.8365], ["O", 0.8205, 0.1707, 0.9628], ["Al", 0.1987, 0.0119, 0.8823], ["O", 0.6917, 0.1096, 0.7948], ["O", 0.7395, 0.0735, 0.7034], ["Si", 0.0951, 0.6766, 0.7804], ["Si", 0.3664, 0.5128, 0.9489], ["O", 0.6686, 0.5662, 0.796], ["Si", 0.8815, 0.5145, 0.6936], ["N", 0.4093, 0.336, 0.7987], ["Si", 0.8997, 0.5359, 0.9432], ["O", 0.1664, 0.8456, 0.9646], ["O", 0.658, 0.8388, 0.9667], ["Si", 0.4113, 0.2476, 0.8901], ["O", 0.3325, 0.4177, 0.6684], ["O", 0.5308, 0.8361, 0.9198], ["O", 0.151, 0.975, 0.8463], ["O", 0.476, 0.3695, 0.7337], ["Al", 0.1548, 0.9868, 0.9482], ["O", 0.0138, 0.5273, 0.9653], ["O", 0.4168, 0.9485, 0.7762], ["O", 0.9814, 0.0091, 0.6219], ["Si", 0.6827, 0.912, 0.6901], ["Si", 0.4992, 0.8343, 0.6361], ["O", 0.1628, 0.809, 0.7576], ["Al", 0.2666, 0.5145, 0.7593], ["O", 0.2317, 0.2008, 0.8907], ["O", 0.379, 0.6716, 0.965], ["N", 0.8277, 0.3539, 0.6761], ["O", 0.3509, 0.6905, 0.6239], ["O", 0.1932, 0.3131, 0.7596], ["Si", 0.7615, 0.8836, 0.7485], ["O", 0.6169, 0.8728, 0.7634], ["O", 0.9185, 0.7973, 0.8125], ["Si", 0.8261, 0.6849, 0.7866], ["O", 0.5037, 0.3374, 0.9174], ["Si", 0.1646, 0.571, 0.7007], ["O", 0.1647, 0.3496, 0.6235], ["O", 0.7385, 0.1108, 0.9062], ["O", 0.1501, 0.7733, 0.8147], ["O", 0.6991, 0.8258, 0.7167], ["Si", 0.377, 0.8824, 0.6872], ["Al", 0.4368, 0.246, 0.8276], ["Si", 0.9188, 0.7632, 0.9003], ["O", 0.841, 0.3761, 0.9275], ["O", 0.2086, 0.3929, 0.963], ["O", 0.8346, 0.2022, 0.623], ["O", 0.0144, 0.0027, 0.9648], ["Al", 0.5845, 0.723, 0.9034], ["O", 0.6022, 0.2221, 0.7145], ["Al", 0.0783, 0.6706, 0.6465], ["O", 0.4784, 0.3287, 0.8605], ["Si", 0.5199, 0.8421, 0.9529], ["O", 0.2717, 0.5702, 0.7241], ["O", 0.3165, 0.1362, 0.6243], ["Si", 0.4975, 0.5207, 0.8009], ["Si", 0.804, 0.0946, 0.8174], ["O", 0.6279, 0.3196, 0.966], ["O", 0.4315, 0.5747, 0.7756], ["O", 0.7501, 0.5031, 0.7133], ["Si", 0.1668, 0.3576, 0.6581], ["O", 0.1326, 0.4775, 0.6717], ["N", 0.6395, 0.8176, 0.6228], ["Si", 0.7603, 0.0348, 0.8778], ["O", 0.4904, 0.9639, 0.9662], ["O", 0.298, 0.0927, 0.7541], ["Al", 0.0461, 0.1201, 0.9039], ["O", 0.3606, 0.9964, 0.6682], ["O", 0.4977, 0.472, 0.6233], ["Al", 0.3544, 0.2776, 0.7612], ["O", 0.827, 0.6136, 0.9637], ["N", 0.4848, 0.4705, 0.9646], ["O", 0.0482, 0.2063, 0.6713], ["N", 0.0608, 0.9385, 0.9106], ["O", 0.6294, 0.8559, 0.8712], ["O", 0.9466, 0.6448, 0.6712], ["N", 0.5138, 0.8506, 0.6739], ["Si", 0.2407, 0.994, 0.646], ["O", 0.5085, 0.6107, 0.8302], ["O", 0.4755, 0.8524, 0.8161], ["O", 0.6183, 0.6342, 0.666]]}, "definitions": "The barrier for holes is the channel's valence edge less the insulator's, and that for electrons is the insulator's conduction edge less the channel's. By our own rule, the glass's valence edge passes over one filled level for every 20 anions, which in oxides usually puts it 0.2 to 0.7 eV under the highest, and with nitrogen can put it further. Its conduction edge passes over up to as many empty levels that are spread over fewer than ten atoms.", "run_times": ["r²SCAN and HSE06 on the channel's crystal (8 atoms): 8 s on 16 vCPUs (Intel Xeon).", "melt, quench and vibrations of the glass with PET-MAD, 6 runs (119 atoms): 1,341 to 2,160 s each on 4 vCPUs (AMD EPYC, Intel Xeon).", "r²SCAN relaxation of the glass in the DFT code, 6 runs (119 atoms): 107 to 405 s each on 16 vCPUs (AMD EPYC, Intel Xeon).", "levels of the glass in the DFT code, once with HSE06 and twice with dielectric-dependent PBE0, 6 runs (119 atoms): 224 to 442 s each on 16 vCPUs (AMD EPYC, Intel Xeon).", "melt and quench of the insulator on the channel with PET-MAD, 10 runs (290 atoms): 840 to 3,202 s each on 16 vCPUs (AMD EPYC, Intel Xeon).", "r²SCAN relaxation of the stack in the DFT code, 10 runs (386 atoms): 138 to 416 s each on 16 vCPUs (AMD EPYC, Intel Xeon)."]}